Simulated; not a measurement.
{"formula": "PdSeO3", "space_group": "C2/m", "property": "point defect", "of": {"defect": "O vacancy", "site": ["O", "8j", 0.2244, 0.3083, 0.7096]}, "method": {"name": "r²SCAN+rVV10 supercell at one k-point, searched from several starting structures in PBEsol, corrected for its size, and set against HSE06's band edges", "program": "VASP 6.6.1, with our DFT code for the band edges and the permittivity, and pydefect 0.10.1 for the correction", "known_error": "Seven anion vacancies' levels were 0.6 eV from measured ones on average; formation energies were 0.5 eV off for Schottky and Frenkel pairs, nearly all in halides, and a like calculation of neutral oxygen vacancies was 0.8 eV off."}, "caution": "Some of these results are doubtful; see the notes after them.", "values": {"host_band_gap_eV": 2.19, "stable_charges": [0], "further_charges_may_be_stable": true, "transition_levels": [], "formation_energy_with_fermi_level_at_valence_band_top_eV": {"+1": 1.23, "0": 0.74}, "formation_energy_with_fermi_level_in_mid_gap_eV": 0.74, "growth_for_these_energies": {"chemical_potentials_from_elements_at_0_K_eV": {"O": -0.92}, "in_equilibrium_with": ["the phases into which the crystal would decompose, in its place", "solid PdO from the Materials Project", "solid PdSe₂O₅ from the Materials Project", "solid PdSe from the Materials Project"]}}, "structure": {"cell": {"a": 6.582, "b": 7.082, "c": 7.017, "beta": 117.35}, "sites": [["Pd", "4e", 0.25, 0.25, 0], ["Se", "4i", 0.1691, 0, 0.3556], ["O", "4i", 0.1136, 0, 0.8655], ["O", "8j", 0.2244, 0.3083, 0.7096]], "relaxed_in": "r²SCAN+rVV10", "starting_structure": "a calculated one from the Materials Project"}, "ground_state": {"method": "r²SCAN+rVV10", "program": "our DFT code", "energy_above_hull_meV_per_atom": 7, "magnetic_order": "none"}, "notes_on_the_results": {"notes": ["Charges from +2 to 0 were calculated, in a supercell of 50 atoms whose images lie 9.7 Å apart. There, at one mean-value k-point, away from Γ, VASP relaxed eight defect structures with PBEsol, and then, with r²SCAN+rVV10, the best at each charge that the defect held. A relaxation stops, often at its first step in the second functional, once it is predicted to gain under 4 meV more in the first or 8 meV in the second, and that gain is counted. One that runs out of steps may have up to 50 meV left. The size correction (after Kumagai and Oba) uses a static permittivity of 5.1 to 7.6 by axis. Of two sites it is on the one that is lowest at a charge of +2, by 0.64 eV in PBEsol. Its other charges were started only there, and on another site its levels may differ.", "Aligned by the mean electrostatic potential, HSE06's valence-band top lies 0.85 eV below r²SCAN+rVV10's, and its conduction-band bottom 0.64 eV above r²SCAN+rVV10's, whose gap is 0.70 eV with the supercell's settings. Unless it is said below, a deep level stays put while those edges move, so its depth changes by that edge's shift.", "The defect is neutral at every Fermi level, with no level in the gap. No positive state was found to be stable in the gap (though the crossing (+1/0) lies only 0.49 eV inside the valence band).", "At a charge of 0, its nearest Se (at first 1.68 Å away) moves about 0.75 Å inwards, and its nearest Pd (at first 2.01 Å away) moves about 0.05 Å inwards.", "By these energies the crystal can't form from O₂ at 1000 K and 1 bar (−1.10 eV for O), so, of the growths that its competing phases allow, the one that needs the least of that gas is taken, whether or not it is the best. These energies put the crystal 7 meV per atom above its competing phases of other formulas, which is within the functional's error, so it is taken as level with them, which narrows the chemical potentials' range or fixes them.", "No run was made at a negative charge, since the search stops where PBEsol shows no level of the defect's own for more electrons, so such a state isn't ruled out.", "The charge +1 would be stable if its energy weren't taken to move with the valence-band top from r²SCAN to HSE06. In our runs HSE06 gave about two thirds of such defects a positive charge, so any level near that band may be wrong, and +1 may be stable.", "With the Fermi level at the valence-band top, the formation energy is 2.30 eV at a charge of +2. By these runs that charge is never stable, and in a larger cell the defect may not keep it.", "At a charge of +1, where it isn't stable, the last carriers may be the band's own, which only so small a cell holds near the defect.", "The remaining notes are on the crystal's structure and ground state.", "In our tests on compounds of Rh, Ir, Pd, Pt or Au with oxygen or a halogen, so narrow a gap in r²SCAN+rVV10 was typically 45 to 65% narrower than HSE06's, which may itself be too wide."]}, "run_times": {"this_property": ["Our DFT code, r²SCAN single point, 2 runs (10 atoms): 7 s (64 k-points) and 10 s (288 k-points) on 4 vCPUs (AMD EPYC).", "Our DFT code, r²SCAN single point with band energies (10 atoms, 144 k-points, bands at 258 k-points): 8 s on 16 vCPUs (AMD EPYC).", "Our DFT code, r²SCAN single point with band energies, 2 runs (10 atoms, 144 k-points): 7 s (bands at 22 k-points) and 11 s (bands at 4 k-points) on 4 vCPUs.", "Our DFT code, HSE06 single point with band energies (10 atoms, 128 k-points, bands at 2 k-points): 52 s on 16 vCPUs (AMD EPYC).", "Our DFT code, r²SCAN DFPT Γ-point phonons, permittivity and Born charges with their ground state (10 atoms, 288 k-points, further k-points of its own for the field's response): 3.7 min on 16 vCPUs (Intel Xeon).", "pydefect, finite-size charge corrections, 7 runs: 2 to 4 s each on 4 vCPUs, summing to 19 s.", "Its runs, timed or not, include those on the perfect crystal, and any on an element, but not those behind its hull of competing phases."]}}